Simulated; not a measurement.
{"formula": "RuAl6", "space_group": "Cmcm", "property": "pair of antisites", "of": {"defect": "Al and Ru on each other's sites", "charge": 0}, "method": {"name": "r²SCAN supercell, relaxed in a fixed cell", "program": "dft", "known_error": "It wasn't checked against measurement; in seven tests a larger cell changed it by up to 0.34 eV, and may change it by more where the two atoms aren't neighbours or leave their sites."}, "notes": ["Two nearby atoms of unlike elements, from among Al and Ru, were exchanged in a supercell of 56 atoms that repeats every 9.9 Å, and all atoms were relaxed in the fixed cell.", "An element's sites are numbered in the order in which the structure lists them."], "structure": {"cell": {"a": 7.465, "b": 6.505, "c": 8.945}, "sites": [["Ru", "4c", 0, 0.0349, 0.25], ["Al", "8e", 0.1806, 0, 0], ["Al", "8f", 0, 0.3577, 0.0988], ["Al", "8g", 0.1805, 0.7007, 0.25]], "relaxed_in": "r²SCAN", "starting_structure": "a calculated one from the Materials Project"}, "values": {"energy_to_exchange_two_nearby_atoms_eV": 1.6}, "ground_state": {"method": "r²SCAN", "program": "dft", "energy_above_hull_meV_per_atom": 0, "magnetic_order": "none"}, "notes_on_the_results": {"notes": ["The cheapest pair is Al2–Ru (2.50 Å), whose exchange takes 1.60 eV.", "The mean distance to the atoms that were nearest to each site goes from 2.63 to 2.61 Å with Ru on Al2's site and from 2.58 to 2.65 Å with Al on Ru's site. The distances that shorten by 0.4 Å or more, to under 3.6 Å, are 4 Al–Al from 3.42 to 2.96 Å and 1 Al–Al from 4.03 to 3.52 Å.", "A learned potential (PET-OMat) gave DFT its first guesses, and found no other low minimum by pushing the atoms around this pair, leaving aside any in which it goes back. Also relaxed: Al1–Ru (2.62 Å), 0.19 eV higher. Further pairs were relaxed only with that potential, which puts Al3–Ru (2.56 Å) and Al3–Ru (2.62 Å) higher, though it can misrank them."]}, "run_times": {"this_property": ["The learned potential PET-OMat, relaxations of a supercell with an antisite pair (56 atoms, 4 defect positions): 27 s on 16 vCPUs (Intel Xeon).", "r²SCAN relaxation in a fixed cell, 3 runs (56 atoms, 16 k-points): from 1.7 min (8 steps) to 3.9 min (7 steps) on 16 vCPUs, summing to 8.4 min.", "r²SCAN single point, 6 runs: from 7 s (14 atoms, 768 k-points) to 1.9 min (56 atoms, 16 k-points, spin-polarised) on 16 vCPUs, summing to 7.6 min.", "r²SCAN single point (14 atoms, 64 k-points): 5 s on 4 vCPUs (AMD EPYC).", "Together these used 4.4 vCPU-hours.", "Its runs, timed or not, include those on the perfect crystal."]}}